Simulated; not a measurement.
{"formula": "BiMnGeO5", "space_group": "C2/c", "property": "infrared spectrum", "method": {"name": "r²SCAN+U (U = 1.7 eV on Mn), from the harmonic vibrations at Γ and the Born charges, with those charges from Berry phases, and with the electronic permittivity in HSE06", "program": "dft", "known_error": "In our tests of r²SCAN on 200 measured infrared and Raman lines of 41 crystals, half of the frequencies were within 1.6% and nine in ten within 7%, soft ones worst, but no intensity was compared with a measurement; none of those tests was on a magnet."}, "notes": ["In our tests HSE06's electronic permittivity was 5% below the measured one in MnO, and 7 to 25% below PBEsol+U's in four oxides.", "By symmetry, the optical modes are 9Ag + 12Bg, seen in Raman spectra alone; and 11Au + 13Bu, seen in infrared spectra alone.", "Only a few kinds of bond are examined in naming a mode's motion, so it may also stretch others.", "The lines are at their harmonic, transverse frequencies, and a negative one is imaginary. Stability away from Γ wasn't calculated. Intensities are areas, averaged over directions and for a mole of the formula as it's written. A relative one has the largest as 100, and is null where symmetry forbids the line. Brackets give the direction of the field that is absorbed. Only the main shares of the kinetic energy are given.", "The values leave out spin–orbit coupling.", "The remaining notes are on the crystal's structure and ground state.", "In our tests on oxides, the gap in r²SCAN with a U missed measured ones by 0.5 eV on average, and was about as often too wide as too narrow.", "r²SCAN+U can choose the wrong magnetic order, or give one to a crystal that really has none."], "caution": "Some of these results are doubtful; see the notes after them.", "values": {"infrared_active_lines": 24, "strongest_line_cm-1": null, "as_calculated_for_the_unstable_structure": {"strongest_line_cm-1": 598, "its_intensity_km_per_mol": 1270, "total_intensity_km_per_mol": 7352, "highest_polar_longitudinal_frequency_cm-1": 827, "lines": [{"frequency_cm-1": -45, "symmetry": "Bg", "relative_intensity": null, "raman_active": true, "kinetic_energy": "O 79%"}, {"frequency_cm-1": 35, "symmetry": "Bu (⊥ b)", "relative_intensity": 33, "raman_active": false, "kinetic_energy": "Bi 48%, O 24%, Ge 19%"}, {"frequency_cm-1": 68, "symmetry": "Bg", "relative_intensity": null, "raman_active": true, "kinetic_energy": "Bi 87%"}, {"frequency_cm-1": 82, "symmetry": "Bu (⊥ b)", "relative_intensity": 9, "raman_active": false, "kinetic_energy": "Mn 37%, Bi 33%, O 25%"}, {"frequency_cm-1": 94, "symmetry": "Bg", "relative_intensity": null, "raman_active": true, "kinetic_energy": "Bi 54%, O 23%, Ge 23%"}, {"frequency_cm-1": 110, "symmetry": "Ag", "relative_intensity": null, "raman_active": true, "kinetic_energy": "Bi 91%"}, {"frequency_cm-1": 110, "symmetry": "Au (∥ b)", "relative_intensity": 21, "raman_active": false, "kinetic_energy": "Bi 37%, O 34%, Ge 16%"}, {"frequency_cm-1": 137, "symmetry": "Bg", "relative_intensity": null, "raman_active": true, "kinetic_energy": "O 47%, Bi 36%, Ge 17%"}, {"frequency_cm-1": 143, "symmetry": "Ag", "relative_intensity": null, "raman_active": true, "kinetic_energy": "O 50%, Ge 44%"}, {"frequency_cm-1": 179, "symmetry": "Bu (⊥ b)", "relative_intensity": 1, "raman_active": false, "kinetic_energy": "Mn 57%, O 34%"}, {"frequency_cm-1": 197, "symmetry": "Bu (⊥ b)", "relative_intensity": 2, "raman_active": false, "kinetic_energy": "O 80%, Mn 18%"}, {"frequency_cm-1": 207, "symmetry": "Au (∥ b)", "relative_intensity": 7, "raman_active": false, "kinetic_energy": "Mn 74%"}, {"frequency_cm-1": 215, "symmetry": "Bg", "relative_intensity": null, "raman_active": true, "kinetic_energy": "Ge 65%, O 26%"}, {"frequency_cm-1": 219, "symmetry": "Au (∥ b)", "relative_intensity": 0, "raman_active": false, "kinetic_energy": "O 60%, Mn 31%"}, {"frequency_cm-1": 221, "symmetry": "Bu (⊥ b)", "relative_intensity": 23, "raman_active": false, "kinetic_energy": "O 49%, Mn 32%"}, {"frequency_cm-1": 234, "symmetry": "Bu (⊥ b)", "relative_intensity": 6, "raman_active": false, "kinetic_energy": "O 54%, Ge 35%"}, {"frequency_cm-1": 246, "symmetry": "Bg", "relative_intensity": null, "raman_active": true, "kinetic_energy": "O 95%"}, {"frequency_cm-1": 248, "symmetry": "Ag", "relative_intensity": null, "raman_active": true, "kinetic_energy": "O 82%, Ge 18%"}, {"frequency_cm-1": 260, "symmetry": "Au (∥ b)", "relative_intensity": 35, "raman_active": false, "kinetic_energy": "O 60%, Mn 26%"}, {"frequency_cm-1": 272, "symmetry": "Bg", "relative_intensity": null, "raman_active": true, "kinetic_energy": "O 88%"}, {"frequency_cm-1": 287, "symmetry": "Bu (⊥ b)", "relative_intensity": 45, "raman_active": false, "kinetic_energy": "O 57%, Ge 29%"}, {"frequency_cm-1": 298, "symmetry": "Bu (⊥ b)", "relative_intensity": 48, "raman_active": false, "kinetic_energy": "O 58%, Mn 40%"}, {"frequency_cm-1": 330, "symmetry": "Ag", "relative_intensity": null, "raman_active": true, "kinetic_energy": "O 100%"}, {"frequency_cm-1": 354, "symmetry": "Au (∥ b)", "relative_intensity": 2, "raman_active": false, "kinetic_energy": "O 65%, Mn 35%"}, {"frequency_cm-1": 360, "symmetry": "Au (∥ b)", "relative_intensity": 18, "raman_active": false, "kinetic_energy": "O 45%, Mn 35%, Ge 19%"}, {"frequency_cm-1": 366, "symmetry": "Ag", "relative_intensity": null, "raman_active": true, "kinetic_energy": "O 98%"}, {"frequency_cm-1": 371, "symmetry": "Bu (⊥ b)", "relative_intensity": 3, "raman_active": false, "kinetic_energy": "O 70%, Mn 16%"}, {"frequency_cm-1": 374, "symmetry": "Bg", "relative_intensity": null, "raman_active": true, "kinetic_energy": "O 72%, Ge 27%"}, {"frequency_cm-1": 397, "symmetry": "Au (∥ b)", "relative_intensity": 0, "raman_active": false, "kinetic_energy": "O 74%, Mn 23%"}, {"frequency_cm-1": 407, "symmetry": "Ag", "relative_intensity": null, "raman_active": true, "kinetic_energy": "O 86%"}, {"frequency_cm-1": 417, "symmetry": "Bg", "relative_intensity": null, "raman_active": true, "kinetic_energy": "O 89%"}, {"frequency_cm-1": 427, "symmetry": "Bu (⊥ b)", "relative_intensity": 38, "raman_active": false, "kinetic_energy": "O 56%, Mn 28%, Ge 15%"}, {"frequency_cm-1": 453, "symmetry": "Au (∥ b)", "relative_intensity": 0, "raman_active": false, "kinetic_energy": "O 64%, Mn 31%"}, {"frequency_cm-1": 512, "symmetry": "Ag", "relative_intensity": null, "raman_active": true, "kinetic_energy": "O 94%"}, {"frequency_cm-1": 558, "symmetry": "Au (∥ b)", "relative_intensity": 48, "raman_active": false, "kinetic_energy": "O 83%, Mn 16%"}, {"frequency_cm-1": 598, "symmetry": "Bu (⊥ b)", "relative_intensity": 100, "raman_active": false, "kinetic_energy": "O 83%"}, {"frequency_cm-1": 611, "symmetry": "Bg", "relative_intensity": null, "raman_active": true, "kinetic_energy": "O 95%"}, {"frequency_cm-1": 676, "symmetry": "Bu (⊥ b)", "relative_intensity": 48, "raman_active": false, "kinetic_energy": "O 85%", "motion": "stretches Ge–O"}, {"frequency_cm-1": 688, "symmetry": "Bg", "relative_intensity": null, "raman_active": true, "kinetic_energy": "O 86%", "motion": "stretches Ge–O"}, {"frequency_cm-1": 703, "symmetry": "Au (∥ b)", "relative_intensity": 31, "raman_active": false, "kinetic_energy": "O 86%", "motion": "stretches Ge–O"}, {"frequency_cm-1": 728, "symmetry": "Ag", "relative_intensity": null, "raman_active": true, "kinetic_energy": "O 88%", "motion": "stretches Ge–O"}, {"frequency_cm-1": 743, "symmetry": "Bu (⊥ b)", "relative_intensity": 56, "raman_active": false, "kinetic_energy": "O 86%", "motion": "stretches Ge–O"}, {"frequency_cm-1": 784, "symmetry": "Bg", "relative_intensity": null, "raman_active": true, "kinetic_energy": "O 88%", "motion": "stretches Ge–O"}, {"frequency_cm-1": 791, "symmetry": "Au (∥ b)", "relative_intensity": 7, "raman_active": false, "kinetic_energy": "O 96%", "motion": "stretches Ge–O"}, {"frequency_cm-1": 798, "symmetry": "Ag", "relative_intensity": null, "raman_active": true, "kinetic_energy": "O 98%", "motion": "stretches Ge–O"}]}}, "structure": {"cell": {"a": 6.609, "b": 9.536, "c": 6.959, "beta": 113.32}, "sites": [["Bi", "4e", 0, 0.3063, 0.25], ["Mn", "4a", 0, 0, 0], ["Ge", "4e", 0, 0.6619, 0.25], ["O", "4e", 0, 0.0797, 0.25], ["O", "8f", 0.1079, 0.2287, 0.6084], ["O", "8f", 0.1966, 0.4447, 0.9354]], "relaxed_in": "r²SCAN+U (U = 1.7 eV on Mn)", "starting_structure": "a calculated one from the Alexandria database"}, "ground_state": {"method": "r²SCAN+U", "program": "dft", "energy_above_hull_meV_per_atom": 16, "magnetic_order": "antiferromagnetic"}, "notes_on_the_results": {"notes": ["No line or strength counts as a value, since the structure is unstable.", "The Born charges, as means over directions and each element's atoms, are 4.69 for Bi, 3.59 for Mn, 3.64 for Ge and −2.39 for O. A line's dipole needn't follow from the mean Born charges, since their principal values run from 3.56 to 5.65 for Bi, from 2.15 to 4.52 for Mn and from −3.32 to −1.04 for O.", "An imaginary frequency means that in r²SCAN+U the crystal would distort along that vibration. Moving the atoms along the vibration at 45i cm⁻¹ would lower the space group to P-1.", "The polar mode at 35 cm⁻¹ is so soft that a small error in the forces would move it far."]}, "run_times": {"this_property": ["r²SCAN+U finite-difference Γ-point phonons with their ground state (32 atoms, 48 k-points, spin-polarised): 16 min on 16 vCPUs (Intel Xeon).", "r²SCAN+U single point with Berry-phase polarisation, 25 runs (32 atoms, 75 k-points, spin-polarised): 23 s to 1.7 min each on 16 vCPUs, summing to 30 min.", "HSE06 single point (32 atoms, 12 k-points, spin-polarised): 5.8 min on 16 vCPUs (Intel Xeon).", "HSE06 DFPT permittivity and Born charges with their ground state (32 atoms, 12 k-points, further k-points of its own for the field's response, spin-polarised): 7.0 min on 32 vCPUs (AMD EPYC).", "Together these used 18 vCPU-hours."]}}